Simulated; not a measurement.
{"formula": "YBi2Cu2O4Se2", "space_group": "I4/mmm", "property": "orbital make-up of the electronic states", "method": {"name": "r²SCAN, with Löwdin's projections of the states", "program": "our DFT code", "known_error": "In our tests on 61 crystals, our DFT code and VASP agreed within 0.05 eV on a centre and 1 point on a share nine times in ten, but another choice of orbitals often changes a share by 10 to 60% of itself, and typically moves a centre by 0.1 eV, or by 0.3 for an early metal's d and 0.7 for a metal's p."}, "notes": ["Our DFT code projects the states on free atoms' orbitals, made orthogonal by Löwdin's method, and our own script averages over energy, so counts and shares are approximate.", "A shell's centre is the mean energy of the middle 80% of its filled states, over all its element's atoms, and its marks are the means around their 10% and 90% points. Its count includes its share of the bonds, so a formally empty shell has one too.", "What a shell has below the lowest energy that is counted, as in the 2s bands of N, O and F, is left out, so its count can be short.", "Energies are from the Fermi level, and states are counted down to −12 eV, or −17 for Bi 6s. A shell may have gaps between its marks, so its centre is a mean and needn't be a level. Weight in a distant band can pull a mark far out, and the centre too.", "Densities of states are of both spins, and are converged to about 5%, except beside narrow peaks and in dips. Those at the Fermi level are averaged over about 0.1 eV, so beside a steep edge they take in its tail.", "The rest of the states lies in shells that aren't named, such as most elements' outer s, or in no orbital, as between the atoms. Most metals' empty p shells aren't projected on, so their neighbours' counts and shares take in part of that weight.", "The d shell of Y is wide enough to take in part of the neighbours' states, so its weight in the filled states and at the Fermi level can be too high.", "These states are calculated without spin–orbit coupling, which would split Bi 6p and Se 4p."], "values": {"filled_shells": {"Y 4d": {"electrons_per_atom": 1.1, "centre_eV": -4.26, "lower_mark_eV": -6.2, "upper_mark_eV": -2.4}, "Bi 6s": {"electrons_per_atom": 1.7, "centre_eV": -9.58, "lower_mark_eV": -11.3, "upper_mark_eV": -2.7}, "Bi 6p": {"electrons_per_atom": 1.5, "centre_eV": -4.67, "lower_mark_eV": -6.0, "upper_mark_eV": -2.3}, "Cu 3d": {"electrons_per_atom": 9.7, "centre_eV": -2.41, "lower_mark_eV": -3.9, "upper_mark_eV": -0.9}, "O 2p": {"electrons_per_atom": 5.0, "centre_eV": -3.68, "lower_mark_eV": -6.2, "upper_mark_eV": -2.2}, "Se 4p": {"electrons_per_atom": 4.8, "centre_eV": -3.23, "lower_mark_eV": -5.5, "upper_mark_eV": -0.5}}, "states_at_the_fermi_level_per_eV_per_atom": 0.21, "mean_states_per_eV_per_atom_in_ranges_from_the_fermi_level": {"−1.5 to 0 eV": 0.4, "−0.3 to 0 eV": 0.23, "0 to 0.3 eV": 0.24, "0 to 1.5 eV": 0.064}, "shares_at_the_fermi_level_percent": {"Se 4p": 53, "Cu 3d": 36, "O 2p": 3, "Bi 6p": 3, "Bi 6s": 2, "the rest": 3}, "states_at_the_fermi_level_per_eV_per_atom_of_its_element": {"Y 4d": 0.007, "Bi 6s": 0.021, "Bi 6p": 0.032, "Cu 3d": 0.41, "O 2p": 0.017, "Se 4p": 0.6}}, "structure": {"cell": {"a": 3.865, "c": 24.866}, "sites": [["Y", "2a", 0, 0, 0], ["Bi", "4e", 0, 0, 0.3998], ["Cu", "4d", 0, 0.5, 0.25], ["O", "8g", 0, 0.5, 0.0555], ["Se", "4e", 0, 0, 0.1896]], "relaxed_in": "r²SCAN", "starting_structure": "a measured one from the Crystallography Open Database"}, "ground_state": {"method": "r²SCAN", "program": "our DFT code", "energy_above_hull_meV_per_atom": 0, "magnetic_order": "none"}, "notes_on_the_results": {"notes": ["Within 1.5 eV of the Fermi level the density of states, per eV and atom and averaged over about 0.1 eV, is highest (0.68) at −0.55 eV. It stays above half of that from −1.23 to −0.33 eV. Unaveraged, it is under 0.002, as in a gap or a very light band, from about +0.42 to +1.02 eV.", "The remaining notes are on the crystal's structure and ground state.", "The ground state's Fermi level lies about 0.4 eV below a gap of about 0.5 eV, with 1 hole between them for every 11 atoms."]}, "run_times": {"this_property": ["Our DFT code, r²SCAN single point with density of states (11 atoms, 9×9×9 k-mesh, 17×17×17 k-mesh for the density of states): 40 s on 16 vCPUs (Intel Xeon)."]}}